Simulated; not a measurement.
{"material": "amorphous SiO₂/largely crystalline HfO₂ with an oxide layer of 75% Nb and 25% Dy", "family": "dipole layers between amorphous silica and largely crystalline hafnia", "design": {"dopant": "Dy", "codopant": "Nb", "share": 75}, "added_cations_1e14_per_cm2": {"Dy": 1.81, "Nb": 5.44}, "method": "Learned potentials made this structure. NEP89 quenched the two films, and PET-MAD relaxed them, and then, with every mass set to 25 u, melted the middle of the stack at 5000 K, held it at 3200 K for 4.5 ps, cooled it to 1400 K in 9 ps and then to 100 K, and relaxed it. r²SCAN in our DFT code at 500 eV (PAW, Γ point, dipole correction) then relaxed it for up to 12 steps, towards 0.12 eV/Å. Atoms tagged 0 stayed where the potentials put them, and those tagged 2 moved as one body. The undoped stacks' and crystalline oxides' values were calculated beforehand in our DFT code, with the same PAW files. A threshold shift is the vacuum step of a blank, which is the same stack with a layer of HfO₂, less this stack's. The learned potential is poor for open 4f shells, so it melted Y in place of Dy, and only the DFT relaxation tells the two apart. There Dy is trivalent, with its 4f electrons held in the core, so their levels are left out of the gap.", "check_against_measurements": "This method missed its check: for six elements, differences between mean shifts were 0.32 V off, where 0.25 was allowed and predicting no change gives 0.44. That supports a large change's direction, and not its size. The other quantities are unchecked. Measured with Dy alone, in other stacks: about −0.25 V from a 1 nm cap, of which an unknown share reached the interface (Van Elshocht et al., Journal of Vacuum Science and Technology B 27, 209, 2009). No measured shift was compared for Nb.", "limits": "There is no silicon channel, gate metal or fixed charge, and the layer was put at the interface by hand. The potentials have no explicit long-range electrostatics. PET-MAD's energies favour large dipoles more than r²SCAN's do, so it probably exaggerates differences between layers. The slab's free faces can set its gap. The melt's height is fixed by an assumed volume for each oxide, which the added thickness mostly repeats.", "note": "This is one small glass. Its step scatters from glass to glass by 0.6 to 1.2 V, depending on the layer, so only the mean of many is a prediction. A state's shares are as our DFT code divides it among the atoms, and another division would give other shares.", "caution": "Some of these results are doubtful; see the notes after them.", "zero_of_the_shifts": "The blank only adds HfO₂ to HfO₂, which should shift nothing, yet its vacuum step lies 0.26 ± 0.05 V from that of the stack with no layer, for an unknown cause. So the zero of these shifts is unsure by about that much, and those from the blank were mostly more negative than the measured ones. This layer's mean shift is negative from the blank and positive from the stack with no layer, so the calculation doesn't show which way it moves a threshold.", "threshold_shift_of_all_cells_V": {"mean": -0.151, "standard_error": 0.07, "cells": 128, "mean_from_the_stack_with_no_layer": 0.113}, "r2SCAN": {"vacuum_step_hafnia_less_silica_eV": -1.205, "slab_gap_eV": 3.527, "highest_filled_state_shares": {"O": 0.95, "Si": 0.0, "Hf": 0.05, "Nb": 0.0, "Dy": 0.0}, "lowest_empty_state_shares": {"O": 0.31, "Si": 0.0, "Hf": 0.04, "Nb": 0.64, "Dy": 0.01}, "threshold_shift_V": -0.798, "largest_force_left_eV_per_angstrom": 0.097, "dopants": {"Dy": {"effective_coordination_number": 5.9, "oxygen_bond_angstrom": 2.296, "share_of_its_oxygens_on_Si": 0.17, "share_of_its_oxygens_on_Hf": 0.33}, "Nb": {"effective_coordination_number": 3.99, "oxygen_bond_angstrom": 1.879, "share_of_its_oxygens_on_Si": 0.32, "share_of_its_oxygens_on_Hf": 0.36}}, "Si_O_Si_bridges": 43, "oxygens_on_one_Si": 10, "O_O_bonds": 0}, "structure_from_the_learned_potentials": {"cell_angstrom": [10.5, 10.5, 30.0], "elements": "O O Si O Si Si Si O O O O Si O O O O O O O Si O Si O Si O Si Si O O Si O Si O O O O O Si O O Si O Si Si O O Si O O O O Si Si O O O Si O Si O O O O O O O O Si O Si Si O Hf O O Hf O Hf O O Hf O Hf O O O O O Hf Hf O O Hf O O O O Hf O O Hf O O O O O O O Hf Hf O O O O Hf O Hf O Hf Hf O O Hf Hf Hf O O Hf O O Hf O Hf O O O O Hf O Hf O O O O O O O O O O O Nb Nb Nb Dy Nb O O Nb O O O O Nb O O O Dy O O", "tags": "01110001101101101001010101101101101111000100010111111011000110001001110122111111122221211221121121211211112212212122222112221121222221112211212111111111111111111111111111", "positions_angstrom": [[1.367, 3.552, 9.042], [0.054, 5.398, 10.567], [6.957, 4.759, 9.539], [3.217, 3.318, 13.287], [2.68, 0.043, 7.247], [1.785, 3.06, 7.545], [7.221, 2.867, 5.93], [0.616, 1.662, 13.712], [4.724, 10.111, 12.697], [1.906, 1.447, 7.478], [2.579, 0.381, 11.907], [3.417, 9.487, 12.001], [5.672, 4.278, 8.634], [8.916, 2.039, 12.173], [5.769, 7.924, 13.329], [3.459, 10.0, 8.593], [0.345, 7.066, 16.199], [0.466, 3.497, 6.62], [2.461, 7.602, 8.572], [1.305, 8.391, 16.02], [6.526, 1.433, 5.529], [0.992, 8.38, 13.087], [8.234, 2.994, 7.283], [7.477, 10.304, 10.483], [9.153, 5.465, 6.553], [5.197, 6.602, 13.981], [7.605, 2.528, 11.377], [6.089, 9.77, 6.763], [0.705, 2.977, 11.492], [6.172, 9.426, 12.93], [8.081, 5.749, 8.871], [10.083, 9.215, 10.646], [2.424, 4.878, 11.362], [5.876, 3.805, 6.143], [4.782, 4.072, 16.553], [9.373, 7.742, 10.698], [6.32, 5.463, 10.895], [1.175, 4.205, 10.544], [10.291, 7.312, 7.866], [7.688, 7.738, 7.341], [4.943, 3.433, 7.454], [6.81, 1.235, 10.834], [8.811, 6.591, 7.674], [9.366, 3.856, 6.4], [3.839, 0.305, 6.099], [3.819, 8.616, 10.705], [5.399, 0.698, 6.495], [4.005, 5.938, 13.145], [8.489, 5.689, 12.2], [6.412, 5.511, 13.788], [2.588, 8.357, 12.84], [9.754, 6.418, 11.548], [7.0, 5.063, 12.338], [5.242, 8.067, 8.553], [7.84, 3.497, 10.092], [0.86, 8.959, 14.575], [3.756, 8.474, 9.124], [8.5, 3.417, 5.011], [6.584, 8.789, 7.93], [8.722, 1.851, 16.234], [0.373, 9.409, 12.029], [1.533, 9.385, 6.95], [3.312, 3.668, 7.244], [7.314, 9.8, 8.979], [5.576, 9.239, 16.835], [0.505, 9.265, 9.343], [5.182, 1.82, 7.686], [10.251, 2.67, 12.779], [6.84, 3.452, 12.462], [2.805, 4.877, 12.978], [1.046, 8.33, 8.129], [9.072, 10.441, 10.598], [8.42, 9.623, 23.455], [4.922, 0.559, 24.982], [8.725, 6.81, 21.001], [1.094, 0.498, 18.72], [10.211, 9.55, 19.485], [4.804, 5.397, 19.688], [5.75, 3.514, 19.021], [4.637, 9.469, 21.354], [10.062, 2.706, 20.858], [10.168, 5.491, 23.173], [1.416, 4.372, 23.459], [3.17, 0.235, 23.17], [3.169, 5.482, 23.164], [1.434, 4.023, 21.347], [10.17, 0.24, 23.162], [5.655, 1.494, 16.839], [1.483, 5.384, 19.774], [6.67, 6.958, 24.555], [1.418, 0.557, 24.983], [6.791, 5.826, 19.915], [4.996, 10.475, 19.694], [1.416, 2.999, 24.933], [8.206, 6.85, 17.818], [5.372, 6.483, 17.981], [4.915, 3.001, 24.937], [8.731, 5.47, 19.377], [3.168, 2.957, 22.977], [6.994, 10.306, 13.942], [6.602, 2.679, 20.836], [8.417, 5.811, 24.989], [0.946, 1.837, 17.36], [10.374, 4.065, 19.303], [1.565, 9.305, 21.281], [1.35, 1.575, 20.49], [10.169, 8.214, 22.976], [6.669, 8.212, 22.972], [6.847, 7.625, 20.972], [10.17, 6.961, 24.561], [4.919, 5.809, 24.978], [8.243, 4.113, 17.814], [10.17, 2.964, 22.975], [8.384, 1.53, 21.202], [3.17, 6.956, 24.552], [3.169, 8.208, 22.968], [10.171, 1.707, 24.557], [6.671, 0.24, 23.165], [6.67, 1.705, 24.56], [3.109, 2.626, 20.816], [4.838, 1.558, 21.075], [8.421, 0.558, 24.983], [1.419, 9.622, 23.454], [3.17, 1.706, 24.561], [10.368, 8.071, 20.874], [3.069, 6.541, 19.261], [8.419, 8.253, 24.928], [3.152, 8.026, 20.838], [4.919, 8.25, 24.926], [8.421, 2.999, 24.93], [4.919, 4.368, 23.458], [6.67, 5.487, 23.167], [8.42, 4.374, 23.46], [9.673, 1.537, 19.044], [0.724, 9.37, 17.189], [1.481, 6.751, 21.244], [1.422, 8.251, 24.927], [4.921, 9.622, 23.454], [4.909, 4.093, 21.342], [8.303, 10.477, 19.781], [1.422, 5.81, 24.984], [8.557, 8.624, 15.648], [6.664, 2.96, 22.98], [3.123, 0.868, 14.894], [0.148, 6.974, 12.846], [8.477, 9.255, 21.384], [6.897, 9.209, 11.493], [4.88, 6.894, 21.092], [2.859, 8.103, 16.207], [6.655, 1.154, 19.397], [9.955, 3.97, 13.673], [9.703, 2.8, 17.373], [4.657, 2.689, 17.683], [2.5, 1.555, 13.447], [6.796, 5.441, 16.431], [10.416, 5.306, 14.991], [5.119, 6.779, 15.571], [8.4, 4.039, 21.076], [9.266, 8.299, 17.209], [10.48, 6.693, 19.175], [1.707, 5.315, 14.08], [3.736, 8.98, 18.914], [3.124, 3.99, 19.301], [4.436, 7.962, 17.277], [6.616, 9.096, 19.646], [8.671, 5.706, 15.282], [8.357, 9.878, 17.791], [7.238, 0.107, 15.989], [0.212, 4.177, 16.414], [3.446, 1.29, 18.86]]}, "structure_after_r2SCAN": {"cell_angstrom": [10.5, 10.5, 30.0], "elements": "O O Si O Si Si Si O O O O Si O O O O O O O Si O Si O Si O Si Si O O Si O Si O O O O O Si O O Si O Si Si O O Si O O O O Si Si O O O Si O Si O O O O O O O O Si O Si Si O Hf O O Hf O Hf O O Hf O Hf O O O O O Hf Hf O O Hf O O O O Hf O O Hf O O O O O O O Hf Hf O O O O Hf O Hf O Hf Hf O O Hf Hf Hf O O Hf O O Hf O Hf O O O O Hf O Hf O O O O O O O O O O O Nb Nb Nb Dy Nb O O Nb O O O O Nb O O O Dy O O", "tags": "01110001101101101001010101101101101111000100010111111011000110001001110122111111122221211221121121211211112212212122222112221121222221112211212111111111111111111111111111", "positions_angstrom": [[1.367, 3.552, 9.042], [0.021, 5.09, 10.668], [6.991, 4.694, 9.514], [3.43, 3.133, 13.19], [2.68, 0.043, 7.247], [1.785, 3.06, 7.545], [7.221, 2.867, 5.93], [0.664, 1.42, 13.658], [4.827, 9.848, 12.831], [1.906, 1.447, 7.478], [2.714, 0.226, 11.956], [3.518, 9.324, 12.076], [5.672, 4.278, 8.634], [9.145, 1.88, 11.792], [5.86, 7.643, 13.496], [3.459, 10.0, 8.593], [0.387, 6.462, 16.128], [0.466, 3.497, 6.62], [2.461, 7.602, 8.572], [1.353, 7.805, 16.058], [6.526, 1.433, 5.529], [1.104, 8.138, 13.118], [8.234, 2.994, 7.283], [7.473, 10.097, 10.545], [9.153, 5.465, 6.553], [5.286, 6.284, 14.071], [7.725, 2.37, 11.23], [6.089, 9.77, 6.763], [1.018, 2.766, 11.528], [6.262, 9.126, 13.012], [8.081, 5.749, 8.871], [10.169, 9.03, 10.7], [2.494, 4.809, 11.379], [5.876, 3.805, 6.143], [4.856, 3.39, 16.679], [9.552, 7.522, 10.682], [6.411, 5.303, 10.931], [1.274, 4.066, 10.586], [10.291, 7.312, 7.866], [7.688, 7.738, 7.341], [4.943, 3.433, 7.454], [6.863, 1.056, 10.885], [8.811, 6.591, 7.674], [9.366, 3.856, 6.4], [3.839, 0.305, 6.099], [3.847, 8.55, 10.706], [5.399, 0.698, 6.495], [3.988, 5.78, 13.289], [8.538, 5.646, 12.302], [6.436, 5.174, 13.775], [2.696, 8.192, 12.899], [9.85, 6.226, 11.6], [7.122, 4.87, 12.345], [5.242, 8.067, 8.553], [7.827, 3.359, 9.948], [0.928, 8.518, 14.67], [3.756, 8.474, 9.124], [8.5, 3.417, 5.011], [6.584, 8.789, 7.93], [8.839, 0.991, 16.364], [0.474, 9.2, 12.086], [1.533, 9.385, 6.95], [3.312, 3.668, 7.244], [7.314, 9.8, 8.979], [5.593, 8.601, 17.166], [0.505, 9.265, 9.343], [5.182, 1.82, 7.686], [10.377, 2.407, 12.641], [7.091, 3.256, 12.411], [2.875, 4.657, 12.99], [1.046, 8.33, 8.129], [9.054, 10.144, 10.738], [8.51, 8.635, 23.513], [5.012, -0.43, 25.04], [8.789, 5.877, 21.064], [1.151, -0.334, 18.781], [10.327, 8.727, 19.644], [4.887, 4.494, 19.75], [5.803, 2.59, 19.068], [4.765, 8.505, 21.396], [10.134, 1.771, 20.907], [10.258, 4.503, 23.231], [1.506, 3.384, 23.517], [3.26, -0.753, 23.228], [3.258, 4.494, 23.222], [1.527, 3.081, 21.396], [10.26, -0.748, 23.22], [5.644, 0.753, 16.864], [1.557, 4.468, 19.854], [6.76, 5.97, 24.613], [1.508, -0.431, 25.041], [6.86, 4.918, 19.914], [5.08, 9.56, 19.727], [1.506, 2.011, 24.991], [8.234, 6.051, 17.91], [5.388, 5.734, 18.071], [5.005, 2.012, 24.995], [8.809, 4.576, 19.435], [3.258, 1.968, 23.035], [7.157, 9.926, 14.028], [6.678, 1.729, 20.874], [8.507, 4.823, 25.047], [1.079, 1.109, 17.474], [10.448, 3.151, 19.339], [1.658, 8.347, 21.377], [1.414, 0.656, 20.582], [10.259, 7.226, 23.034], [6.759, 7.224, 23.03], [6.916, 6.711, 21.02], [10.26, 5.973, 24.619], [5.009, 4.821, 25.036], [8.339, 3.322, 17.809], [10.26, 1.976, 23.033], [8.476, 0.583, 21.256], [3.26, 5.968, 24.61], [3.259, 7.22, 23.026], [10.261, 0.719, 24.615], [6.761, -0.749, 23.223], [6.76, 0.717, 24.618], [3.205, 1.682, 20.854], [4.939, 0.603, 21.131], [8.51, -0.431, 25.041], [1.509, 8.634, 23.512], [3.26, 0.717, 24.619], [10.437, 7.15, 20.926], [3.137, 5.616, 19.351], [8.509, 7.264, 24.986], [3.23, 7.092, 20.92], [5.008, 7.262, 24.984], [8.511, 2.011, 24.988], [5.009, 3.379, 23.516], [6.76, 4.499, 23.225], [8.51, 3.386, 23.518], [9.739, 0.67, 19.069], [0.7, 8.661, 17.261], [1.544, 5.812, 21.321], [1.512, 7.263, 24.985], [5.011, 8.633, 23.512], [4.984, 3.143, 21.382], [8.399, 9.547, 19.833], [1.511, 4.822, 25.042], [8.311, 7.802, 15.609], [6.754, 1.972, 23.037], [3.173, 0.789, 14.915], [0.351, 6.722, 12.8], [8.543, 8.3, 21.439], [6.857, 8.966, 11.5], [4.963, 5.938, 21.168], [2.897, 7.48, 16.275], [6.75, 0.235, 19.418], [9.901, 3.661, 13.52], [9.831, 2.008, 17.434], [4.633, 1.93, 17.713], [2.575, 1.438, 13.442], [6.804, 4.735, 16.556], [10.448, 4.668, 15.052], [5.238, 6.265, 15.678], [8.469, 3.101, 21.095], [9.203, 7.42, 17.065], [10.561, 5.77, 19.244], [1.706, 4.847, 14.094], [3.712, 8.093, 19.03], [3.209, 3.06, 19.326], [4.473, 7.229, 17.382], [6.717, 8.179, 19.694], [8.72, 5.061, 15.45], [8.498, 8.997, 17.82], [7.264, -0.604, 16.137], [0.267, 3.398, 16.332], [3.512, 0.399, 18.961]]}, "notes_on_the_results": {"known_limit": "Where our DFT code holds a lanthanide's 4f shell in the core, it uses pslibrary's PAW files with an added f projector. That projector was set by agreement with VASP, so a repeat in VASP isn't wholly independent. "}, "run_times": ["melt and quench of 2 cells with the learned potential PET-MAD, 64 runs (170 atoms): 2,602 to 6,623 s each on 4 vCPUs (AMD EPYC, Intel Xeon).", "r²SCAN relaxation in our DFT code, 128 runs (170 atoms): 112 to 731 s each on 16 vCPUs (AMD EPYC, Intel Xeon).", "HSE06 single point in our DFT code, 4 runs (170 atoms): 587 to 910 s each on 16 vCPUs (AMD EPYC, Intel Xeon)."]}